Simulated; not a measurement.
{"material": "amorphous B₄₂Si₃₀N₁₉O₉ at 2.638 g/cm³", "nominal_atomic_percent": {"B": 42.0, "N": 19.0, "O": 9.0, "Si": 30.0}, "how_its_cells_were_made": "Learned potentials (NEPs) cooled 6 melts of about 100 atoms (starting temperature 3400 to 3900 K) at 7.7 to 33 K/ps, at the stated density. Of several coolings of each, the amorphous one of lowest energy was annealed by the learned potential PET-MAD. The amorphous ones were 6 from NEP89. VASP, in r²SCAN+rVV10 without spin, then relaxed each glass's atoms at 0 K. Springs hindered gas molecules from forming while it was hot. The density is an input. So fast a quench leaves far more dangling bonds than a real film has, and the composition may really crystallise or unmix.", "cell": "Number 4 of 6. One cell's values scatter about the glass's.", "atoms_in_the_cell": {"B": 43, "N": 19, "O": 9, "Si": 31}, "structure": {"method": "A learned potential's quench, last relaxed in r²SCAN+rVV10 by our DFT code.", "cubic_cell_side_angstrom": 10.319, "positions_angstrom": {"B": [[0.63, 6.35, 5.09], [6.75, 6.45, 7.06], [6.07, 4.84, 3.1], [2.03, 3.31, 4.8], [4.04, 7.74, 7.55], [0.59, 6.14, 7.77], [6.75, 7.84, 6.0], [3.69, 0.64, 3.47], [1.22, 5.63, 1.05], [1.14, 10.04, 10.0], [0.33, 7.87, 7.85], [6.03, 9.27, 4.11], [1.53, 8.73, 8.86], [2.95, 9.06, 7.87], [9.0, 6.53, 3.72], [1.12, 9.83, 5.64], [6.01, 1.23, 4.32], [5.22, 0.45, 8.93], [3.77, 1.14, 9.64], [2.85, 7.99, 6.35], [2.99, 7.69, 9.03], [5.73, 7.91, 7.49], [2.41, 1.58, 4.36], [8.85, 4.33, 2.16], [3.69, 0.28, 8.14], [5.4, 6.82, 4.27], [4.52, 4.98, 1.29], [7.64, 10.24, 1.92], [3.04, 4.25, 7.9], [1.24, 6.97, 9.14], [8.61, 10.06, 7.25], [9.15, 8.52, 7.64], [2.77, 3.47, 6.47], [6.88, 2.66, 4.23], [5.97, 9.97, 2.53], [1.3, 5.53, 3.67], [3.57, 2.58, 5.32], [3.9, 7.11, 0.01], [8.49, 2.29, 1.02], [2.16, 1.35, 2.55], [1.26, 7.07, 6.46], [8.28, 8.87, 6.11], [1.44, 8.81, 6.96]], "N": [[3.98, 3.7, 1.83], [8.17, 0.91, 0.89], [6.09, 0.03, 5.1], [9.83, 2.89, 7.25], [1.53, 4.23, 0.78], [1.9, 0.66, 5.46], [8.79, 5.17, 3.31], [5.71, 5.55, 1.87], [9.43, 6.36, 5.19], [4.03, 5.6, 0.08], [6.18, 7.95, 4.63], [5.1, 1.09, 3.07], [1.26, 6.23, 2.38], [6.36, 3.44, 3.06], [8.91, 7.84, 3.15], [1.82, 4.2, 3.63], [5.25, 7.94, 0.25], [5.97, 5.51, 4.33], [8.95, 2.86, 2.26]], "O": [[3.35, 7.71, 1.53], [7.1, 6.31, 9.91], [3.67, 9.64, 3.87], [0.38, 9.37, 4.54], [0.91, 6.58, 0.12], [4.1, 6.95, 3.93], [9.81, 1.69, 4.82], [8.59, 0.2, 3.31], [8.8, 4.92, 0.93]], "Si": [[8.62, 1.9, 3.73], [4.54, 9.02, 1.46], [1.88, 1.37, 8.97], [6.47, 6.82, 0.98], [8.13, 8.28, 1.64], [3.07, 8.18, 4.38], [8.88, 1.58, 7.94], [2.28, 3.38, 2.12], [2.7, 6.16, 7.64], [8.8, 4.54, 4.96], [9.31, 0.41, 9.97], [6.53, 9.8, 6.69], [5.54, 2.85, 5.92], [1.86, 7.85, 2.42], [9.12, 9.19, 4.29], [5.36, 2.33, 9.99], [6.73, 5.27, 8.7], [0.98, 10.02, 1.73], [8.63, 6.92, 6.71], [3.03, 0.38, 0.95], [2.76, 1.33, 6.77], [8.35, 8.72, 9.43], [4.56, 4.49, 9.09], [10.12, 4.29, 8.33], [0.11, 3.0, 5.62], [1.73, 3.68, 9.41], [8.46, 3.91, 9.93], [6.49, 1.76, 7.85], [6.62, 4.89, 5.8], [6.05, 8.93, 9.23], [5.29, 2.57, 2.05]]}}, "density": {"method": "It's an input.", "g_per_cm3": 2.64}, "pressure": {"method": "The static pressure at that density, in r²SCAN+rVV10 by our DFT code.", "known_error": "It was within 1.5 GPa of VASP's in 19 films. It depends on the quench, and isn't a prediction of a deposited film's stress.", "gpa": 2.0}, "thermal_conductivity": {"method": "Calculated by the harmonic theory of Allen and Feldman, in r²SCAN+rVV10 without spin, by our plane-wave PAW DFT code. That relaxed the cell's atoms again at its volume, to 0.003 eV/Å, and found its force constants by perturbation theory, at 500 eV and the k-point (¼, ¼, ¼). They were interpolated to 4×4×4 wavevectors. The long-ranged forces of the Born charges are left out in this cell, where the filled and empty levels at that k-point, which may be a defect's, lie within 0.5 eV, and the levels there are smeared by 0.05 eV. A mode's diffusivity sums its couplings to the others by the heat flux, and we gave that sum's delta function a Gaussian's standard deviation of 1.7 meV, which is four spacings of the lower half of the modes. The modes have Bose–Einstein statistics, and the structure is frozen at every temperature. Anharmonicity, the long free paths of sound waves, any electrons' heat and a film's interfaces are left out.", "known_error": "It failed its check, and can read far too low. For 17 films of silicon nitride, silicon and carbon at room temperature, it gave a median 0.7 of the measured value, and 0.4 to 1.0 for eight in ten. It told them apart no better than one constant does. Hydrogenated silicon came out at a third of the measured value, and a bulk diamond-like carbon at under a tenth. Three carbon films read 0.8 to 1.5 at room temperature, and 0.4 to 0.9 at 100 K.", "cautions": ["Some of these results are doubtful; see the notes after them."], "at_300_k_w_per_m_k": 1.02, "along_x_y_and_z_at_300_k_w_per_m_k": [0.759, 1.17, 1.14], "by_temperature_w_per_m_k": {"100 K": 0.455, "150 K": 0.675, "200 K": 0.832, "250 K": 0.942, "300 K": 1.02, "400 K": 1.12, "500 K": 1.17, "600 K": 1.21}, "notes_on_the_results": {"cautions": ["In this cell, halving or doubling the Gaussian changes the value at 100 K by 14%."]}}, "run_times": ["r²SCAN+rVV10 relaxation, perturbation theory and Allen–Feldman sums in our DFT code (102 atoms): 567 s on 16 vCPUs (AMD EPYC)."]}